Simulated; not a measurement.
{"formula": "Mg2ZnSe2S", "space_group": "Cmc2_1", "property": "point defect", "of": {"defect": "Se on S's site"}, "method": {"name": "r²SCAN supercell at one k-point, searched from several starting structures in PBEsol, corrected for its size, and set against HSE06's band edges", "program": "VASP 6.6.1, with our DFT code for the band edges and the permittivity, and pydefect 0.10.1 for the correction", "known_error": "This sort of defect wasn't checked systematically, but donors' levels deeper than 0.1 eV were 0.4 eV from measured ones on average, and anion vacancies' 0.6 eV, and localised holes were up to 0.8 eV too deep; formation energies were 0.5 eV off for Schottky and Frenkel pairs, nearly all in halides, and a like calculation of neutral oxygen vacancies was 0.8 eV off."}, "notes": ["Charges from +2 to −2 were calculated, in a supercell of 48 atoms whose images lie 9.6 Å apart. There, at one mean-value k-point, away from Γ, VASP relaxed 17 defect structures with PBEsol, and then, with r²SCAN, the best at each charge that the defect held. A relaxation stops, often at its first step in the second functional, once it is predicted to gain under 4 meV more in the first or 8 meV in the second, and that gain is counted. One that runs out of steps may have up to 50 meV left. The size correction (after Kumagai and Oba) uses a static permittivity of 7.2 to 7.8 by axis.", "The remaining notes are on the crystal's structure and ground state.", "The gap in r²SCAN is typically 20 to 30% too narrow, by our tests."], "caution": "Some of these results are doubtful; see the notes after them.", "values": {"host_band_gap_eV": 3.53, "stable_charges": [1, 0], "transition_levels": [{"charges": "+1/0", "above_valence_band_eV": 0.03, "below_conduction_band_eV": 3.5}], "formation_energy_with_fermi_level_at_valence_band_top_eV": {"+1": -0.14, "0": -0.11}, "formation_energy_with_fermi_level_in_mid_gap_eV": -0.11, "growth_for_these_energies": {"favours_the_defect": "most", "chemical_potentials_from_elements_at_0_K_eV": {"Se": 0.0, "S": -0.41}, "in_equilibrium_with": ["the phases into which the crystal would decompose, in its place", "solid MgS from the Materials Project", "solid MgSe from the Materials Project"]}, "unpaired_electrons": {"+1": 1, "0": 0}}, "structure": {"cell": {"a": 12.335, "b": 7.063, "c": 6.575}, "sites": [["Mg", "8b", 0.1598, 0.1744, 0], ["Zn", "4a", 0, 0.3483, 0.4813], ["Se", "8b", 0.1596, 0.1752, 0.6086], ["S", "4a", 0, 0.3472, 0.1233]], "relaxed_in": "r²SCAN", "starting_structure": "a calculated one from the Alexandria database"}, "ground_state": {"method": "r²SCAN", "program": "our DFT code", "energy_above_hull_meV_per_atom": 30, "magnetic_order": "none"}, "notes_on_the_results": {"notes": ["Its formation energy is below zero at every Fermi level, so either the crystal takes up this defect in bulk, or a competing phase that would limit it isn't listed.", "Aligned by the mean electrostatic potential, HSE06's valence-band top lies 0.38 eV below r²SCAN's, and its conduction-band bottom 0.04 eV above r²SCAN's, whose gap is 3.12 eV with the supercell's settings. Unless it is said below, a deep level stays put while those edges move, so its depth changes by that edge's shift.", "At the level (+1/0) the hole is localised on a single Se (one with 3 Mg and 1 Zn neighbours), though it is at the point of spreading. Its energy is taken from the orbital that it empties, in the distorted cell with that orbital filled, since r²SCAN would spread it out, and moves with the valence-band top from r²SCAN to HSE06. In our tests holes that spread this far over their neighbours came out 0.2 to 0.3 eV too deep in a cell of the usual size.", "At a charge of 0, it has 2 Zn at 2.45 Å and 2 Mg at 2.55 Å, where S had 2 Zn at 2.35 Å and 2 Mg at 2.46 Å. At a charge of +1 the defect has the localised hole. 42% of its orbital is on one Se, with 21% in all on two more Se nearby. The first Se's bond to Zn, of 2.46 Å, lengthens by 0.07 Å, and its 3 bonds to Mg, of 2.56 Å, lengthen by between 0.04 and 0.33 Å. The Se moves 0.20 Å relative to those neighbours.", "These energies put the crystal 30 meV per atom above its competing phases of other formulas, so it is taken as level with them, which narrows the chemical potentials' range or fixes them.", "These further numbers aren't settled. The distortion that traps the hole costs 0.53 eV, so that its light would peak at 2.97 eV.", "With the Fermi level at the valence-band top, the formation energy is 1.00 eV at a charge of +2. By these runs that charge is never stable, and in a larger cell the defect may not keep it.", "With the Fermi level less than 0.14 eV above the valence-band top its energy is below zero, so it would form until it had pushed the Fermi level back.", "At a charge of +1 the hole is no deeper than so loose a carrier can come out too deep, so it may not be localised at all. The level (+1/0) lies so near the valence-band top that the charge +1 may not be stable. An electron that might trap itself beside it wasn't sought. Only the nearest neighbours are listed, so longer bonds may be left out. HSE06 often makes so wide a gap too narrow, by a few tenths of an eV or, in the widest, by over 2 eV, so levels may lie further from one edge or both than is given, and one just inside the true gap may be missed. The edges' error also passes into the formation energies of charged states, and of those with a shallow or localised carrier."]}, "run_times": {"this_property": ["Our DFT code, r²SCAN single point (12 atoms, 36 k-points): 10 s on 4 vCPUs (AMD EPYC).", "Our DFT code, HSE06 single point (12 atoms, 3×3×3 k-mesh): 38 s on 16 vCPUs (AMD EPYC).", "Our DFT code, r²SCAN single point with band energies (12 atoms, 64 k-points, bands at 4 k-points): 14 s on 4 vCPUs (AMD EPYC).", "Our DFT code, r²SCAN DFPT Γ-point phonons, permittivity and Born charges with their ground state (12 atoms, 36 k-points, further k-points of its own for the field's response): 40 s on 16 vCPUs (AMD EPYC).", "pydefect, finite-size charge corrections, 21 runs: 2 to 6 s each on 4 vCPUs (AMD EPYC), summing to 68 s.", "Its runs, timed or not, include those on the perfect crystal, and any on an element, but not those behind its hull of competing phases."]}}